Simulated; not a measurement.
{"formula": "KGaBr4", "space_group": "R3c", "property": "band gap", "method": {"name": "HSE06, without phonons or spin–orbit coupling, but for the values that name the coupling", "program": "dft"}, "notes": ["The change that spin–orbit coupling makes to the gap is from HSE06 made self-consistent with it."], "values": {"band_gap_eV": 4.91, "gap_type": "direct", "valence_top_at": "Γ", "conduction_bottom_at": "Γ", "least_direct_gap_eV": 4.91, "band_gap_with_spin_orbit_eV": 4.76, "least_direct_gap_with_spin_orbit_eV": 4.76}, "structure": {"cell": {"a": 21.705, "c": 8.762}, "sites": [["K", "18b", 0.0077, 0.2116, 0], ["Ga", "18b", 0.0114, 0.2015, 0.517], ["Br", "18b", 0.0352, 0.12, 0.3968], ["Br", "18b", 0.0485, 0.4905, 0.3282], ["Br", "18b", 0.0662, 0.3884, 1.0015], ["Br", "18b", 0.1933, 0.4414, 0.3487]], "relaxed_in": "r²SCAN+rVV10", "starting_structure": "a calculated one from the Materials Project"}, "ground_state": {"method": "r²SCAN+rVV10", "program": "dft", "energy_above_hull_meV_per_atom": 0, "band_gap_eV": 4.17, "magnetic_order": "none"}, "notes_on_the_results": {"on_the_method": {"known_error": "In our tests on ten ionic halides to which it gave 4 to 6 eV, HSE06 was 1.1 to 2.6 eV narrower than the measured band gap."}}, "run_times": {"this_property": ["HSE06 single point with band energies (36 atoms, 5 k-points, bands at 3 k-points): 62 s on 32 vCPUs (AMD EPYC).", "r²SCAN+SOC single point with band energies (36 atoms, 5 k-points, with a search for the band edges over many further k-points): 57 s on 16 vCPUs (AMD EPYC).", "HSE06+SOC single point (36 atoms, 5 k-points): 1.9 min on 32 vCPUs (AMD EPYC).", "r²SCAN single point, 2 runs (36 atoms): 13 s (3×3×3 k-mesh) and 23 s (45 k-points) on 16 vCPUs (AMD EPYC).", "r²SCAN single point with band energies, 2 runs (36 atoms, 3×3×3 k-mesh): 20 s (bands at 3 k-points) and 54 s (bands at 26 k-points) on 16 vCPUs (AMD EPYC).", "Together these used 2.3 vCPU-hours."]}}